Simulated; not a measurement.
{"formula": "Sr6GaSi2", "space_group": "Immm", "property": "plasma frequency and Fermi velocity", "method": {"name": "r²SCAN", "program": "The DFT code and BoltzTraP2 26.3.1", "known_error": "In our tests on 28 metals, its plasma frequencies missed the measured ones by 13% in the median and were mostly too high, most of all in the magnets Fe and FeSn, at 1.7 and 2.6 times the measured."}, "notes": ["BoltzTraP2 interpolated the bands from 2699 irreducible k-points. The sums over the Fermi surface are at 300 K, without spin–orbit coupling. The plasma frequency is Drude's, unscreened. All electrons are taken to have one mean free path λ, which isn't calculated. Correlations that make electrons heavier are left out.", "These are the figures of the magnetic order that is given, and can change much with that order."], "caution": "The crystal's structure or ground state is in some doubt; see the notes after the results.", "values": {"plasma_frequency_eV": 1.9, "rms_fermi_velocity_1e5_m_per_s": 2.73, "resistivity_times_mean_free_path_1e-16_ohm_m2": 51.8, "lowest_plasma_frequency_eV": 0.79, "highest_plasma_frequency_eV": 2.62, "resistivity_times_mean_free_path_along_best_axis_1e-16_ohm_m2": 37.0, "resistivity_times_mean_free_path_along_worst_axis_1e-16_ohm_m2": 111, "spin_polarisation_of_current_percent": -37}, "structure": {"cell": {"a": 10.531, "b": 10.794, "c": 11.314}, "sites": [["Sr", "8l", 0, 0.1888, 0.2487], ["Sr", "8m", 0.32, 0, 0.3354], ["Sr", "8n", 0.2718, 0.1753, 0], ["Ga", "2a", 0, 0, 0], ["Ga", "2c", 0.5, 0.5, 0], ["Si", "4g", 0, 0.327, 0], ["Si", "4j", 0.5, 0, 0.1064]], "relaxed_in": "r²SCAN", "starting_structure": "a calculated one from the Alexandria database"}, "ground_state": {"method": "r²SCAN", "program": "dft", "energy_above_hull_meV_per_atom": 79, "magnetic_order": "ferromagnetic"}, "notes_on_the_results": {"notes": ["The plasma frequency is 2.62 eV along b, 1.82 along c and 0.79 along a, with a root mean square of 1.90.", "The resistivity times λ is 37.0 × 10⁻¹⁶ Ω m² along b, 45.9 along c and 111 along a, with a harmonic mean of 51.8.", "The mean plasma frequency is 1.06 eV for the majority spin and 1.57 eV for the minority spin, which add in squares. In these sums the two spins have 0.55 and 0.11 states per eV and atom, with root-mean-square velocities of 1.67 and 5.62 × 10⁵ m/s. With one relaxation time, the current's spin polarisation is 37%, in favour of the minority spin.", "The remaining notes are on the crystal's structure and ground state.", "DFT often gives a metal weak moments that the real one lacks, so this one's may not be real."]}, "run_times": {"this_property": ["r²SCAN single point with band energies, 15 runs (18 atoms, 192 k-points, spin-polarised): from 26 s (bands at 25 k-points) to 3.2 min (bands at 674 k-points) on 16 vCPUs, summing to 32 min.", "BoltzTraP2, band interpolation and Boltzmann transport, 6 runs (18 atoms): from 4 s (17 bands, 25 irreducible k-points) to 49 s (17 bands, 2,699 irreducible k-points) on 4 vCPUs (Intel Xeon), summing to 77 s.", "Together these used 8.8 vCPU-hours."]}}